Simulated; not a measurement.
{"formula": "V2WMo5", "space_group": "I4/mmm", "property": "orbital make-up of the electronic states", "method": {"name": "r²SCAN, with Löwdin's projections of the states", "program": "our DFT code", "known_error": "In our tests on 61 crystals, our DFT code and VASP agreed within 0.05 eV on a centre and 1 point on a share nine times in ten, but another choice of orbitals often changes a share by 10 to 60% of itself, and typically moves a centre by 0.1 eV, or by 0.3 for an early metal's d and 0.7 for a metal's p."}, "notes": ["Our DFT code projects the states on free atoms' orbitals, made orthogonal by Löwdin's method, and our own script averages over energy, so counts and shares are approximate.", "A shell's centre is the mean energy of the middle 80% of its filled states, over all its element's atoms, and its marks are the means around their 10% and 90% points. Its count includes its share of the bonds, so a formally empty shell has one too.", "Energies are from the Fermi level, and states are counted down to −17 eV. A shell may have gaps between its marks, so its centre is a mean and needn't be a level. Weight in a distant band can pull a mark far out, and the centre too.", "Densities of states are of both spins, and are converged to about 5%, except beside narrow peaks and in dips. Those at the Fermi level are averaged over about 0.1 eV, so beside a steep edge they take in its tail.", "The rest of the states lies in shells that aren't named, such as most elements' outer s, or in no orbital, as between the atoms. Most metals' empty p shells aren't projected on, so their neighbours' counts and shares take in part of that weight.", "These states are calculated without spin–orbit coupling, which would split W 5d."], "values": {"filled_shells": {"V 3d": {"electrons_per_atom": 3.8, "centre_eV": -1.8, "lower_mark_eV": -3.8, "upper_mark_eV": -0.6}, "W 5d": {"electrons_per_atom": 4.9, "centre_eV": -2.88, "lower_mark_eV": -4.5, "upper_mark_eV": -1.1}, "Mo 4d": {"electrons_per_atom": 5.2, "centre_eV": -2.62, "lower_mark_eV": -4.5, "upper_mark_eV": -0.9}}, "states_at_the_fermi_level_per_eV_per_atom": 0.43, "mean_states_per_eV_per_atom_in_ranges_from_the_fermi_level": {"−1.5 to 0 eV": 1.02, "−0.3 to 0 eV": 0.44, "0 to 0.3 eV": 0.48, "0 to 1.5 eV": 0.75}, "shares_at_the_fermi_level_percent": {"Mo 4d": 49, "V 3d": 25, "W 5d": 7, "the rest": 19}, "states_at_the_fermi_level_per_eV_per_atom_of_its_element": {"V 3d": 0.43, "W 5d": 0.24, "Mo 4d": 0.34}}, "structure": {"cell": {"a": 6.218, "c": 6.229}, "sites": [["V", "4c", 0, 0.5, 0], ["W", "2a", 0, 0, 0], ["Mo", "2b", 0, 0, 0.5], ["Mo", "8f", 0.25, 0.25, 0.25]], "relaxed_in": "r²SCAN", "starting_structure": "a calculated one from the Alexandria database"}, "ground_state": {"method": "r²SCAN", "program": "our DFT code", "energy_above_hull_meV_per_atom": 5, "magnetic_order": "none"}, "notes_on_the_results": {"notes": ["Within 1.5 eV of the Fermi level the density of states, per eV and atom and averaged over about 0.1 eV, is highest (1.49) at −0.90 eV. Within 1.5 eV of the Fermi level it is lowest (0.42) at −0.05 eV."]}, "run_times": {"this_property": ["Our DFT code, r²SCAN single point with density of states (8 atoms, 8×8×8 k-mesh, 15×15×15 k-mesh for the density of states): 15 s on 16 vCPUs (AMD EPYC)."]}}